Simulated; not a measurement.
{"formula": "Zr2Fe3Al", "space_group": "P6_3/mmc", "property": "Bader charges", "method": {"name": "r²SCAN, with Bader's analysis of the density", "program": "our DFT code", "known_error": "In our tests on over 100 crystals, our DFT code's and VASP's mean charges of an element differed by 0.01 e in the median, and by about 0.3 e at most, in perchlorates, where our DFT code's match a calculation with all the electrons."}, "notes": ["Sites are numbered by element in the order of the structure's list, and are given only where an element's atoms differ by 0.05 e or more.", "A range is over the atoms of one site, which the magnetic order or its distortion makes unlike.", "A Bader charge is not an oxidation state: in a salt it's usually smaller, and in an alloy it also counts how the atoms share the space.", "Our own script averages the atoms' charges, and gives any maximum of the density on a bond between two like atoms of a non-metal or metalloid to those atoms.", "Electrons between the atoms, as in an electride, count as an atom's unless the density has a maximum there.", "The remaining notes are on the crystal's structure and ground state.", "r²SCAN can give a metal moments that are too large, or that the real one lacks, and can choose the wrong order."], "caution": "The crystal's structure or ground state is in some doubt; see the notes after the results.", "structure": {"cell": {"a": 5.054, "c": 8.291}, "sites": [["Zr", "4f", "1/3", "2/3", 0.0638], ["Fe", "6h", 0.8288, 0.6576, 0.25], ["Al", "2a", 0, 0, 0]], "relaxed_in": "r²SCAN", "starting_structure": "a calculated one from the Materials Project"}, "values": {"mean_charges_e": {"Zr": 1.26, "Fe": -0.99, "Al": 0.46}, "charges_of_unlike_sites_e": {"Al": {"from": 0.37, "to": 0.56}}, "mean_basin_volumes_Å3": {"Zr": 14.9, "Fe": 16.6, "Al": 12.0}}, "ground_state": {"method": "r²SCAN", "program": "our DFT code", "energy_above_hull_meV_per_atom": 0, "magnetic_order": "antiferromagnetic"}, "notes_on_the_results": {"notes": ["The remaining notes are on the crystal's structure and ground state.", "Learned potentials relaxed some other structures of this formula and put them higher, and DFT didn't calculate them, so one may still be lower.", "In its magnetic order, a distortion shifts atoms by up to 0.02 Å, which is averaged out in the structure that is given."]}, "run_times": {"this_property": ["Our DFT code, r²SCAN single point with Bader charges (24 atoms, 300 k-points, spin-polarised): 72 s on 16 vCPUs (AMD EPYC)."]}}